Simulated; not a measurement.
{"formula": "AgInGeTe4", "space_group": "I-4", "property": "point defect", "of": {"defect": "Ag on In's site"}, "method": {"name": "r²SCAN+rVV10 supercell at one k-point, searched from several starting structures in PBEsol, corrected for its size, and set against HSE06's band edges", "program": "VASP 6.6.1, with our DFT code for the band edges and the permittivity, and pydefect 0.10.1 for the correction"}, "notes": ["Charges from 0 to −4 were calculated, in a supercell of 56 atoms whose images lie 12.3 Å apart. There, at one mean-value k-point, away from Γ, VASP relaxed 15 defect structures with PBEsol, and then, with r²SCAN+rVV10, the best at each charge that the defect held. A relaxation stops, often at its first step in the second functional, once it is predicted to gain under 4 meV more in the first or 8 meV in the second, and that gain is counted. One that runs out of steps may have up to 50 meV left. The size correction (after Kumagai and Oba) uses a static permittivity of 13.3 to 14.3 by axis.", "The remaining notes are on the crystal's structure and ground state.", "r²SCAN+rVV10 puts Cu's and Ag's filled d levels too high, so such a compound's gap is typically 0.6 to 1.1 eV too narrow, and can close.", "With spin–orbit coupling a gap in r²SCAN+rVV10 is usually too narrow, so it needn't be nearer the real one than the gap without."], "caution": "Some of these results are doubtful; see the notes after them.", "values": {"host_band_gap_eV": 1.35, "stable_charges": [0, -1, -2], "further_charges_may_be_stable": true, "transition_levels": [{"charges": "0/-1", "above_valence_band_eV": 0.14, "below_conduction_band_eV": 1.2, "kind": "probably a shallow acceptor"}, {"charges": "-1/-2", "above_valence_band_eV": 0.42, "below_conduction_band_eV": 0.93}], "formation_energy_with_fermi_level_at_valence_band_top_eV": {"0": 1.22, "-1": 1.36, "-2": 1.78}, "formation_energy_with_fermi_level_in_mid_gap_eV": 0.44, "growth_for_these_energies": {"favours_the_defect": "most", "chemical_potentials_from_elements_at_0_K_eV": {"Ag": -0.12, "In": -1.27}, "in_equilibrium_with": ["elemental Te", "solid Ag₈GeTe₆ (structure by analogy)", "solid GeTe from Alexandria"]}, "opposite_growth": {"chemical_potentials_from_elements_at_0_K_eV": {"Ag": -0.11, "In": -1.0}, "in_equilibrium_with": ["solid AgInTe₂ from the Materials Project", "solid InGeTe₃ (structure by analogy)"], "adds_to_formation_energy_eV": 0.25}, "unpaired_electrons": {"0": 0, "-1": 1, "-2": 0}}, "structure": {"cell": {"a": 6.145, "c": 11.901}, "sites": [["Ag", "2a", 0, 0, 0], ["In", "2c", 0, 0.5, 0.25], ["Ge", "2b", 0, 0, 0.5], ["Te", "8g", 0.2054, 0.2677, 0.6329]], "relaxed_in": "r²SCAN+rVV10", "starting_structure": "a guess, made by putting other elements into another crystal's structure, and relaxing or resizing it with learned potentials"}, "ground_state": {"method": "r²SCAN+rVV10", "program": "our DFT code", "energy_above_hull_meV_per_atom": 0, "magnetic_order": "none"}, "notes_on_the_results": {"notes": ["Aligned by the mean electrostatic potential, HSE06's valence-band top lies 0.22 eV below r²SCAN+rVV10's, and its conduction-band bottom 0.20 eV above r²SCAN+rVV10's, whose gap is 0.93 eV with the supercell's settings. These values leave out spin–orbit coupling, which narrows the ground state's gap by 0.24 eV. Unless it is said below, a deep level stays put while those edges move, so its depth changes by that edge's shift.", "At a charge of 0 and −1 the hole has a wide orbital made of the band's own states, so that hole's energy is counted from the valence-band top, and moves with it from r²SCAN to HSE06.", "At a charge of −2, it has 4 Te at 2.77 Å, where In had 4 Te at 2.82 Å. At a charge of −1, with one unpaired electron and 43% of the atoms' spin on two Te and one Ag, it has 4 Te at 2.76 Å, where In had 4 Te at 2.82 Å. At a charge of 0, it has 4 Te at 2.74 to 2.78 Å, where In had 4 Te at 2.82 Å.", "The following capture's numbers are only for information, and aren't settled, since a carrier has a wide orbital, which so small a cell confines. At a charge of −1 the defect can capture an electron from the conduction-band bottom, which frees 0.93 eV. The atoms then move, by 2.3 amu^½ Å in mass-weighted distance, and give 0.07 eV to phonons, so the emission peaks at 0.86 eV. They relax too little within the cell for the phonons' energy to be told from noise, but by a classical estimate the band is 0.14 eV wide at half its height at 300 K. As it came, that energy is 17 meV, for a Huang–Rhys factor of 3.9, which is only for information. The two states' parabolas cross 2.8 eV up, which is the classical barrier to capture without light. Any error in HSE06's gap passes into these energies.", "Where Ag has a partly filled d or f shell, its levels are less sure, since r²SCAN misplaces such a shell. No run was made at a positive charge, since the search stops where PBEsol shows no level of the defect's own for more holes, so such a state isn't ruled out.", "With the Fermi level less than 0.46 eV below the conduction-band bottom its energy is below zero, so it would form until it had pushed the Fermi level back.", "The level (0/−1) is probably shallow, since nearly all of its depth is the correction for the cell's size. Each charge's spin was chosen at a k-point that splits degenerate levels, and in PBEsol unless another came close there, so a higher one may be the true one. Only the nearest neighbours are listed, so longer bonds may be left out."], "on_the_method": {"known_error": "This sort of defect wasn't checked systematically, but donors' levels deeper than 0.1 eV were 0.4 eV from measured ones on average, and anion vacancies' 0.6 eV; formation energies were 0.5 eV off for Schottky and Frenkel pairs, nearly all in halides, and a like calculation of neutral oxygen vacancies was 0.8 eV off."}}, "run_times": {"this_property": ["Our DFT code, r²SCAN single point, 2 runs (7 atoms): 10 s (4×4×4 k-mesh) and 28 s (200 k-points) on 4 vCPUs (AMD EPYC).", "Our DFT code, r²SCAN single point with band energies, 2 runs (7 atoms, 5×5×5 k-mesh): 14 s (bands at 6 k-points) and 27 s (bands at 87 k-points) on 4 vCPUs (AMD EPYC).", "Our DFT code, HSE06 single point with band energies (7 atoms, 75 k-points, bands at 2 k-points): 72 s on 16 vCPUs (AMD EPYC).", "Our DFT code, HSE06 single point (7 atoms, 75 k-points): 80 s on 16 vCPUs (AMD EPYC).", "Our DFT code, r²SCAN single point with band energies (7 atoms, 75 k-points, bands at 4 k-points): 8 s on 4 vCPUs (AMD EPYC).", "Our DFT code, r²SCAN DFPT Γ-point phonons, permittivity and Born charges with their ground state (7 atoms, 5×5×5 k-mesh, 7×7×7 k-mesh for the density and further k-points of its own for the field's response): 2.8 min on 16 vCPUs (AMD EPYC).", "pydefect, finite-size charge corrections, 16 runs: 2 to 3 s each on 4 vCPUs (Intel Xeon), summing to 33 s.", "Its runs, timed or not, include those on the perfect crystal, and any on an element, but not those behind its hull of competing phases."]}}